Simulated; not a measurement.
{"formula": "Pd7Au5", "space_group": "C2/m", "property": "plasma frequency and Fermi velocity", "method": {"name": "r²SCAN", "program": "The DFT code and BoltzTraP2 26.3.1", "known_error": "In our tests on 28 metals, its plasma frequencies missed the measured ones by 13% in the median and were mostly too high, most of all in the magnets Fe and FeSn, at 1.7 and 2.6 times the measured."}, "notes": ["BoltzTraP2 interpolated the bands from 2178 irreducible k-points. The sums over the Fermi surface are at 300 K, without spin–orbit coupling. The plasma frequency is Drude's, unscreened. All electrons are taken to have one mean free path λ, which isn't calculated. Correlations that make electrons heavier are left out."], "values": {"plasma_frequency_eV": 4.63, "rms_fermi_velocity_1e5_m_per_s": 3.53, "resistivity_times_mean_free_path_1e-16_ohm_m2": 10.7, "lowest_plasma_frequency_eV": 3.62, "highest_plasma_frequency_eV": 5.36, "resistivity_times_mean_free_path_along_best_axis_1e-16_ohm_m2": 7.22, "resistivity_times_mean_free_path_along_worst_axis_1e-16_ohm_m2": 16.6}, "structure": {"cell": {"a": 14.647, "b": 2.819, "c": 10.53, "beta": 117.87}, "sites": [["Pd", "2a", 0, 0, 0], ["Pd", "4i", 0.1385, 0, 0.7484], ["Pd", "4i", 0.1661, 0, 0.4985], ["Pd", "4i", 0.4727, 0, 0.7494], ["Au", "2d", 0, 0.5, 0.5], ["Au", "4i", 0.1943, 0, 0.2538], ["Au", "4i", 0.336, 0, 0.0033]], "relaxed_in": "r²SCAN", "starting_structure": "a calculated one from the Alexandria database"}, "ground_state": {"method": "r²SCAN", "program": "dft", "energy_above_hull_meV_per_atom": 36, "magnetic_order": "none"}, "notes_on_the_results": {"notes": ["The plasma frequency is 5.36 eV along b, 4.74 at 6° from a and 3.62 at 6° from the normal to the ab plane, with a root mean square of 4.63. On their own k-mesh, these sums have 1.05 states per eV and atom at the Fermi level.", "The resistivity times λ is 7.22 × 10⁻¹⁶ Ω m² along b, 12.1 at 10° from a and 16.6 at 10° from the normal to the ab plane, with a harmonic mean of 10.7."]}, "run_times": {"this_property": ["r²SCAN single point with band energies, 11 runs (12 atoms, 240 k-points): from 16 s (bands at 111 k-points) to 31 s (bands at 320 k-points) on 16 vCPUs (AMD EPYC), summing to 4.7 min.", "BoltzTraP2, band interpolation and Boltzmann transport, 4 runs (12 atoms, 18 bands): from 16 s (111 irreducible k-points) to 37 s (2,178 irreducible k-points) on 4 vCPUs (Intel Xeon), summing to 94 s.", "Together these used 81 vCPU-minutes."]}}